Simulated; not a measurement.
{"formula": "PdPt2", "space_group": "I4/mmm", "property": "orbital make-up of the electronic states", "method": {"name": "r²SCAN, with Löwdin's projections of the states", "program": "our DFT code", "known_error": "In our tests on 61 crystals, our DFT code and VASP agreed within 0.05 eV on a centre and 1 point on a share nine times in ten, but another choice of orbitals often changes a share by 10 to 60% of itself, and typically moves a centre by 0.1 eV, or by 0.3 for an early metal's d and 0.7 for a metal's p."}, "notes": ["Our DFT code projects the states on free atoms' orbitals, made orthogonal by Löwdin's method, and our own script averages over energy, so counts and shares are approximate.", "A shell's centre is the mean energy of the middle 80% of its filled states, over all its element's atoms, and its marks are the means around their 10% and 90% points. Its count includes its share of the bonds, so a formally empty shell has one too.", "Energies are from the Fermi level, and states are counted down to −12 eV. A shell may have gaps between its marks, so its centre is a mean and needn't be a level. Weight in a distant band can pull a mark far out, and the centre too.", "Densities of states are of both spins, and are converged to about 5%, except beside narrow peaks and in dips. Those at the Fermi level are averaged over about 0.1 eV, so beside a steep edge they take in its tail.", "The rest of the states lies in shells that aren't named, such as most elements' outer s, or in no orbital, as between the atoms. Most metals' empty p shells aren't projected on, so their neighbours' counts and shares take in part of that weight.", "These states are calculated without spin–orbit coupling, which would split Pt 5d.", "The remaining notes are on the crystal's structure and ground state.", "Another structure of this formula, one from our own calculations in space group P-1, lies 12 meV per atom below the crystal."], "caution": "The crystal's structure or ground state is in some doubt; see the notes after the results.", "structure": {"cell": {"a": 2.773, "c": 11.834}, "sites": [["Pd", "2a", 0, 0, 0], ["Pt", "4e", 0, 0, 0.3337]], "relaxed_in": "r²SCAN", "starting_structure": "a calculated one from the Alexandria database"}, "values": {"filled_shells": {"Pd 4d": {"electrons_per_atom": 9.2, "centre_eV": -2.83, "lower_mark_eV": -5.2, "upper_mark_eV": -0.6}, "Pt 5d": {"electrons_per_atom": 8.9, "centre_eV": -3.27, "lower_mark_eV": -5.9, "upper_mark_eV": -0.6}}, "states_at_the_fermi_level_per_eV_per_atom": 1.55, "mean_states_per_eV_per_atom_in_ranges_from_the_fermi_level": {"−1.5 to 0 eV": 1.44, "−0.3 to 0 eV": 1.71, "0 to 0.3 eV": 1.25, "0 to 1.5 eV": 0.54}, "shares_at_the_fermi_level_percent": {"Pt 5d": 65, "Pd 4d": 31, "the rest": 4}, "states_at_the_fermi_level_per_eV_per_atom_of_its_element": {"Pd 4d": 1.45, "Pt 5d": 1.5}}, "ground_state": {"method": "r²SCAN", "program": "our DFT code", "energy_above_hull_meV_per_atom": 14, "magnetic_order": "ferromagnetic"}, "notes_on_the_results": {"notes": ["Within 1.5 eV of the Fermi level the density of states, per eV and atom and averaged over about 0.1 eV, is highest (1.80) at −0.30 eV. Within 1.5 eV of the Fermi level it is lowest (0.25) at +1.40 eV.", "The remaining notes are on the crystal's structure and ground state.", "DFT often gives a metal weak moments that the real one lacks, so this one's may not be real.", "The moments vanish in a run with spin–orbit coupling, so the magnetic order that is given may exist only without it."]}, "run_times": {"this_property": ["Our DFT code, r²SCAN single point with density of states, 3 runs (6 atoms, 3,456-point k-mesh for the density of states, spin-polarised): from 23 s (507 k-points) to 42 s (1,805 k-points) on 16 vCPUs (AMD EPYC), summing to 96 s."]}}